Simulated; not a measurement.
{"subject": "A step of wet etching: the Si–H bond of Si(SiH₃)(OH)₂–H, attacked in water by HF₂⁻ with NH₄⁺, with 3 further water molecules", "context": "The cluster is a free molecule that stands for one site of silicon, with no lattice to hold it. The etchant is met in buffered HF. Clusters and etchants are crossed systematically, so this needn't be a workable etch, and one step's rate isn't a film's etch rate.", "cluster_smiles": "O[Si:1](O)([SiH3])[H:2]", "etchant_smiles": "[F-:3].F.[NH4+]", "numbered_atoms": "1 is the centre, 2 leaves it, and 3 or an atom like it attacks. Protons on N, O, S and halogens are free to move, so the names are of the starting forms.", "total_charge": 0, "method": {"search": "A learned potential (OrbMol-v2), with a correction for the solvent that we fitted to DFT, searched at random for the complexes, intermediates and saddles, with protons passing directly or by way of the other molecules. It kept only paths on which the named etchant breaks the named bond, though a water may bind the centre too, and which leave the cluster's other bonds whole. So an attack by another of the molecules, on another bond or on a capping group may be faster. Most of that search ran on a quicker network that we taught to copy the potential, which then refined the lowest. All structures are closed shells, so no path by way of radicals, or of the solid's own electrons and holes, was searched.", "structures_and_vibrations": "B3LYP-D4 in PySCF, in a C-PCM continuum of water with SMD's radii (but at least 2 Å for metals), then converged the lowest candidates, followed each saddle downhill to both its ends by relaxations in short steps, and gave the vibrations, by differences of its forces. Its basis is def2-SVP on H to F, and def2-TZVP on heavier atoms without the main groups' f functions, with diffuse functions on N, chalcogens and halogens. Every structure, vibration and energy here is from DFT or beyond. ", "energies": "Final energies are single points by PySCF, in the def2-TZVPD basis with density fitting, in SMD's continuum of water at 25 °C, with SMD18's radii for Br and I and at least 2 Å for each metal. Elements past Kr have def2's scalar-relativistic core potentials, and there is no other relativity, no spin–orbit coupling and no counterpoise correction. The second continuum is C-PCM, with 1.2 times the van der Waals radii (1.32 Å for H, and at least 2.4 Å for metals) and no surface tensions. The values in a vacuum are on the same structures. There most ions with two or more negative charges don't bind their last electrons, which only the basis holds in. CCSD(T) is a composite estimate of its basis limit in a vacuum, with ωB97M-V's solvation energy added: Hartree–Fock in quadruple zeta, MP2's correlation extrapolated from triple and quadruple zeta (both by PySCF), and Psi4's DLPNO-CCSD(T) less its local MP2 in triple zeta, with its normal cut-offs, but for a tight one on pairs and looser ones on triples. The bases are jun-cc-pV(n+d)Z for H, B to F and Al to Cl, cc-pwCVnZ for the d block, and aug-cc-pwCVnZ less its highest diffuse shell for the heavier p block, with core potentials from Cu on. The d block's outer cores and the heavier p block's d shells are correlated, and other cores are frozen. On 14 small reactions of ours, the local approximation was 0.014 eV (0.6% of their mean size) from canonical CCSD(T) on average, and at most 0.04 eV (3%), and bound every complex a little too weakly.", "charges_and_bond_orders": "Charges, Wiberg's bond orders (both in intrinsic atomic orbitals) and frontier levels are ωB97M-V's in SMD. Atoms are numbered by their lines in that point's own structure, and angles are in degrees.", "free_energies": "A free energy adds to each method's energy the zero-point and thermal terms of a rigid rotor and harmonic oscillator, with Grimme's free-rotor entropy for soft modes, at 1 mol/L. Each state is the lowest arrangement that was found for it, with no symmetry number or entropy of conformers, so values are for one bond. Changes of conformer and of hydrogen bonds, the moves of protons away from an intermediate's centre or within the reactants' and products' complexes, and a metal's uptake of water are all taken to be fast.", "barriers_and_rates": "The barrier is the largest rise in free energy along the path, from the separate reactants, their complex, or any intermediate that is reached before that rise's top. B3LYP-D4, with estimated thermal terms, judges which minima off the path are so reached. But where such a minimum seemed deep enough to raise the barrier, and its way in lay within about 30 kJ/mol of that top, ωB97M-V at 25 °C settles it for all methods. Every method's barrier is along the path that is lowest by ωB97M-V, which needn't be its own lowest. Rates are Eyring's, with no tunnelling or recrossing. The continuum is that of pure water at 25 °C at every temperature, which is a rough stand-in for a hot or concentrated bath, and its own entropy is counted in the energy. Bringing molecules together costs a gas's entropy here, so a barrier from the separate reactants probably grows too fast with temperature, by roughly 15 kJ/mol in 100 K, and these rates give no reliable activation energy."}, "known_errors": "These calculations missed their check against measurements, in every method. On 31 measured rates of molecules in water, ωB97M-V's barriers are 13 kJ/mol (17%) off on average, which is over a hundredfold in rate. It orders 49 of 53 clearly different pairs of molecules' rates rightly, but its differences are about as far off as the measured ones are large. Against 19 etch rates of Si, Ge and their compounds, each taken as one site's barrier, it's 27 kJ/mol (30%) off, and orders only 16 of 21 clear pairs rightly, so it doesn't predict selectivities. Its 22 activation energies are 30 kJ/mol (51%) too low on average. No molecule tested an oxidation, fluoride's attack on Si, or any bond of Si or Ge but Si–O, and nothing tested HfO₂, ZrO₂, a low-k film or any III–V compound but AlN. For Si–Si and Si–H bonds, ωB97M-V's barriers are 4 kJ/mol (5%) off on average against five etch rates of silicon, in baths with no oxidant. In our own tests, three new searches in place of the one, with an earlier and less thorough way of following them up, moved 102 barriers by 4 kJ/mol (6%) on average, 13 of them by over 10, and by at most 26. Converging and vibrating the structures again in a triple-zeta basis on every atom moved 21 smaller cases' barriers by 1.2 kJ/mol (1.4%) on average, and by at most 4. The forces leave out the grid's response. Adding it, on a finer grid, moved 34 structures' free energies by 0.3 kJ/mol on average (0.4% of a typical barrier), and by at most 3.", "separate_reactants": {"about": "The zero of every level is the cluster alone at 1 mol/L, and the etchant together with its waters at 1 mol/L, each in the continuum. That leaves out the coming together of HF₂⁻ and NH₄⁺ from a dilute bath, whose free energy is +11 kJ/mol by ωB97M-V at 1 mol/L, from three waters round each.", "cluster": {"centre": "Si2", "centre's_charge": 1.24, "centre's_neighbours": [{"atoms": "Si2–H6", "group": "H, which leaves", "length_ang": 1.486, "bond_order": 0.87, "charge": -0.21}, {"atoms": "Si2–O1", "group": "OH", "length_ang": 1.658, "bond_order": 0.75, "charge": -0.92, "hydrogen_bonds_accepted": 0, "angle_from_the_leaving_atom": 109}, {"atoms": "Si2–O3", "group": "OH", "length_ang": 1.658, "bond_order": 0.75, "charge": -0.92, "hydrogen_bonds_accepted": 0, "angle_from_the_leaving_atom": 109}, {"atoms": "Si2–Si4", "group": "SiH₃", "length_ang": 2.342, "bond_order": 0.96, "charge": 0.35, "angle_from_the_leaving_atom": 115}], "highest_filled_eV": -10.141, "lowest_empty_eV": 0.832}, "etchant_with_its_waters": {"molecules": "HF₂⁻ + NH₄⁺ + 3 H₂O", "highest_filled_eV": -11.541}}, "mechanism": "associative: the centre takes a new group, and the bond breaks afterwards", "lowest_path_found": [{"point": "the reactants' complex", "molecules": "Si₂H₆O₂ + HF₂⁻ + NH₄⁺ + 3 H₂O", "free_energy_at_25_C_kJ_per_mol": {"ωB97M-V": 16.6, "PBE0-D3(BJ)": 10.9, "r²SCAN-D4": 7.0, "LC-ωPBE-D3(BJ)": 18.5, "CCSD(T)": 18.9, "ωB97M-V in C-PCM": 14.9}, "energy_without_thermal_terms_by_ωB97M-V_kJ_per_mol": -47.0, "centre": "Si2", "centre's_charge": 1.22, "centre's_neighbours": [{"atoms": "Si2–H5", "group": "H, which leaves", "length_ang": 1.48, "bond_order": 0.89, "charge": -0.18}, {"atoms": "Si2–O1", "group": "OH", "length_ang": 1.658, "bond_order": 0.76, "charge": -0.91, "hydrogen_bonds_accepted": 1, "angle_from_the_leaving_atom": 107}, {"atoms": "Si2–O3", "group": "OH", "length_ang": 1.653, "bond_order": 0.75, "charge": -0.9, "hydrogen_bonds_accepted": 1, "angle_from_the_leaving_atom": 105}, {"atoms": "Si2–Si4", "group": "SiH₃", "length_ang": 2.355, "bond_order": 0.93, "charge": 0.31, "angle_from_the_leaving_atom": 114}]}, {"point": "saddle 1", "what": "Between the two ends of its descents, Si2–F7 forms.", "unstable_mode_per_cm": "78i", "that_mode_mostly_changes": ["Si2–F7"], "free_energy_at_25_C_kJ_per_mol": {"ωB97M-V": 52.1, "PBE0-D3(BJ)": 48.5, "r²SCAN-D4": 45.8, "LC-ωPBE-D3(BJ)": 50.2, "CCSD(T)": 59.6, "ωB97M-V in C-PCM": 51.6}, "energy_without_thermal_terms_by_ωB97M-V_kJ_per_mol": -8.4, "centre": "Si2", "centre's_charge": 1.23, "centre's_neighbours": [{"atoms": "Si2–H5", "group": "H, which leaves", "length_ang": 1.48, "bond_order": 0.87, "charge": -0.2}, {"atoms": "Si2–O1", "group": "OH", "length_ang": 1.685, "bond_order": 0.69, "charge": -0.89, "hydrogen_bonds_accepted": 1, "angle_from_the_leaving_atom": 106}, {"atoms": "Si2–O3", "group": "OH", "length_ang": 1.676, "bond_order": 0.69, "charge": -0.9, "hydrogen_bonds_accepted": 1, "angle_from_the_leaving_atom": 111}, {"atoms": "Si2–Si4", "group": "SiH₃", "length_ang": 2.34, "bond_order": 0.94, "charge": 0.33, "angle_from_the_leaving_atom": 116}, {"atoms": "Si2–F7", "group": "F", "length_ang": 2.488, "bond_order": 0.12, "charge": -0.71, "hydrogen_bonds_accepted": 1, "angle_from_the_leaving_atom": 79}]}, {"point": "intermediate 1", "what": "an adduct", "molecules": "Si₂H₆O₂F⁻ + HF + NH₄⁺ + 3 H₂O", "free_energy_at_25_C_kJ_per_mol": {"ωB97M-V": 31.9, "PBE0-D3(BJ)": 31.8, "r²SCAN-D4": 26.8, "LC-ωPBE-D3(BJ)": 36.1, "CCSD(T)": 37.0, "ωB97M-V in C-PCM": 29.9}, "energy_without_thermal_terms_by_ωB97M-V_kJ_per_mol": -34.6, "centre": "Si2", "centre's_charge": 1.25, "centre's_neighbours": [{"atoms": "Si2–H5", "group": "H, which leaves", "length_ang": 1.485, "bond_order": 0.85, "charge": -0.23}, {"atoms": "Si2–O1", "group": "OH", "length_ang": 1.707, "bond_order": 0.66, "charge": -0.88, "hydrogen_bonds_accepted": 1, "angle_from_the_leaving_atom": 119}, {"atoms": "Si2–O3", "group": "OH", "length_ang": 1.768, "bond_order": 0.57, "charge": -0.91, "hydrogen_bonds_accepted": 1, "angle_from_the_leaving_atom": 89}, {"atoms": "Si2–Si4", "group": "SiH₃", "length_ang": 2.355, "bond_order": 0.91, "charge": 0.29, "angle_from_the_leaving_atom": 123}, {"atoms": "Si2–F7", "group": "F", "length_ang": 1.851, "bond_order": 0.37, "charge": -0.65, "hydrogen_bonds_accepted": 1, "angle_from_the_leaving_atom": 86}]}, {"point": "saddle 2", "what": "Between the two ends of its descents, Si2–H5 breaks, H17 moves from F7 to O11 and H26 moves from O11 to H5.", "unstable_mode_per_cm": "979i", "that_mode_mostly_changes": ["O11–H26", "H5–H26"], "free_energy_at_25_C_kJ_per_mol": {"ωB97M-V": 65.5, "PBE0-D3(BJ)": 55.4, "r²SCAN-D4": 38.1, "LC-ωPBE-D3(BJ)": 70.0, "CCSD(T)": 73.9, "ωB97M-V in C-PCM": 66.9}, "energy_without_thermal_terms_by_ωB97M-V_kJ_per_mol": 3.9, "centre": "Si2", "centre's_charge": 1.44, "centre's_neighbours": [{"atoms": "Si2–H5", "group": "H, which leaves", "length_ang": 1.779, "bond_order": 0.35, "charge": -0.29}, {"atoms": "Si2–O1", "group": "OH", "length_ang": 1.687, "bond_order": 0.68, "charge": -0.88, "hydrogen_bonds_accepted": 1, "angle_from_the_leaving_atom": 85}, {"atoms": "Si2–O3", "group": "OH", "length_ang": 1.663, "bond_order": 0.73, "charge": -0.9, "hydrogen_bonds_accepted": 1, "angle_from_the_leaving_atom": 91}, {"atoms": "Si2–Si4", "group": "SiH₃", "length_ang": 2.338, "bond_order": 0.9, "charge": 0.31, "angle_from_the_leaving_atom": 79}, {"atoms": "Si2–F6", "group": "F", "length_ang": 1.693, "bond_order": 0.5, "charge": -0.64, "hydrogen_bonds_accepted": 0, "angle_from_the_leaving_atom": 175}], "other_changing_bonds": [{"atoms": "H5–H26", "length_ang": 1.024, "bond_order": 0.38}, {"atoms": "F7–H17", "length_ang": 1.445, "bond_order": 0.2}, {"atoms": "O11–H17", "length_ang": 1.034, "bond_order": 0.64}, {"atoms": "O11–H26", "length_ang": 1.211, "bond_order": 0.44}]}, {"point": "the products' complex", "molecules": "Si₂H₅O₂F + F⁻ + NH₄⁺ + H₂ + 3 H₂O", "free_energy_at_25_C_kJ_per_mol": {"ωB97M-V": -84.5, "PBE0-D3(BJ)": -81.4, "r²SCAN-D4": -95.8, "LC-ωPBE-D3(BJ)": -81.2, "CCSD(T)": -83.8, "ωB97M-V in C-PCM": -85.1}, "energy_without_thermal_terms_by_ωB97M-V_kJ_per_mol": -123.4, "centre": "Si2", "centre's_charge": 1.58, "centre's_neighbours": [{"atoms": "Si2–H5", "group": "H₂, which leaves", "length_ang": 3.795, "bond_order": 0, "charge": -0.0}, {"atoms": "Si2–O1", "group": "OH", "length_ang": 1.621, "bond_order": 0.81, "charge": -0.96, "hydrogen_bonds_accepted": 0}, {"atoms": "Si2–O3", "group": "OH", "length_ang": 1.635, "bond_order": 0.78, "charge": -0.92, "hydrogen_bonds_accepted": 1}, {"atoms": "Si2–Si4", "group": "SiH₃", "length_ang": 2.34, "bond_order": 0.91, "charge": 0.29}, {"atoms": "Si2–F6", "group": "F", "length_ang": 1.631, "bond_order": 0.6, "charge": -0.6, "hydrogen_bonds_accepted": 0}]}], "barrier": {"at_25_C_kJ_per_mol": {"ωB97M-V": 65.5, "PBE0-D3(BJ)": 55.4, "r²SCAN-D4": 45.8, "LC-ωPBE-D3(BJ)": 70.0, "CCSD(T)": 73.9, "ωB97M-V in C-PCM": 66.9}, "range_over_the_methods_kJ_per_mol": 28.1, "that_range_as_percent_of_ωB97M-V's_barrier": 43, "by_ωB97M-V_it_runs": "from the separate reactants to saddle 2", "its_parts_by_ωB97M-V_kJ_per_mol": {"energy_in_a_vacuum": -10.9, "the_continuum": 14.8, "zero_point_energy": 5.3, "thermal_enthalpy": -4.3, "minus_T_times_entropy": 60.6}, "the_same_rise_by_the_structures'_B3LYP-D4_kJ_per_mol": 70.3}, "rates": [{"celsius": 25, "barrier_by_ωB97M-V_kJ_per_mol": 65.5, "log10_of_the_rate_per_second_with_1_mol_per_L_of_etchant_with_its_parts_together": {"ωB97M-V": 1.3, "PBE0-D3(BJ)": 3.1, "r²SCAN-D4": 4.8, "LC-ωPBE-D3(BJ)": 0.5, "CCSD(T)": -0.2, "ωB97M-V in C-PCM": 1.1}}, {"celsius": 80, "barrier_by_ωB97M-V_kJ_per_mol": 76.6, "log10_of_the_rate_per_second_with_1_mol_per_L_of_etchant_with_its_parts_together": {"ωB97M-V": 1.5, "PBE0-D3(BJ)": 3.0, "r²SCAN-D4": 4.5, "LC-ωPBE-D3(BJ)": 0.9, "CCSD(T)": 0.3, "ωB97M-V in C-PCM": 1.3}}], "net_reaction": {"about": "That bond's reaction with the neutral reagent, between separate molecules in the continuum with no explicit water, each at 1 mol/L but for water, which is pure. Against eight measured equilibria, ωB97M-V's net reactions are 28 kJ/mol (109%) too favourable for the four in which HF replaces a borate's OH, and 6 (47%) off on average for the rest. Against the NBS tables (Wagman et al., J. Phys. Chem. Ref. Data 11, Suppl. 2, 1982), ωB97M-V in SMD hydrates a lone HF 14 kJ/mol (43%) too weakly, and a water 4 kJ/mol (16%) too strongly, which by itself makes the side with HF too high.", "smiles": "F + O[SiH](O)[SiH3] >> O[Si](O)(F)[SiH3] + [H][H]", "free_energy_at_25_C_kJ_per_mol": {"ωB97M-V": -126.9, "PBE0-D3(BJ)": -117.9, "r²SCAN-D4": -134.8, "LC-ωPBE-D3(BJ)": -121.4, "CCSD(T)": -125.4, "ωB97M-V in C-PCM": -131.7}, "energy_without_thermal_terms_by_ωB97M-V_kJ_per_mol": -123.4}, "starts_in_the_search": 9649, "series": ["Si–H, with OH or SiH₃ on the centre, in which what changes is the number of SiH₃ groups on the centre", "Si(SiH₃)–H, with H or OH on the centre, in which what changes is the number of OH groups on the centre", "Si(SiH₃)(OH)₂–H with each etchant"], "structures_ang": {"the separate cluster": ["O -0.580 -1.739 -0.447", "Si -0.658 -0.163 0.062", "O -0.784 -0.036 1.710", "Si 1.394 0.815 -0.506", "H -1.400 -2.255 -0.507", "H -1.851 0.473 -0.554", "H -1.647 -0.178 2.130", "H 1.439 2.221 -0.027", "H 2.509 0.057 0.121", "H 1.578 0.806 -1.981"], "the reactants' complex": ["O 1.239 -1.612 -0.122", "Si 1.164 -0.968 1.404", "O -0.145 0.027 1.575", "Si 3.139 0.224 1.876", "H 0.905 -2.093 2.331", "F 2.657 -0.058 -1.724", "F 0.904 1.290 -2.319", "N -0.893 -0.831 -2.031", "O -2.930 0.599 -0.677", "O -2.772 -0.743 1.684", "O -0.560 2.015 -0.141", "H -0.353 -1.353 -1.320", "H -0.236 0.816 0.960", "H 4.350 -0.546 1.485", "H 3.222 0.513 3.334", "H 3.145 1.521 1.148", "H 1.841 0.615 -2.022", "H -1.151 -1.450 -2.805", "H -1.744 -0.412 -1.597", "H -0.285 -0.057 -2.368", "H 1.822 -1.131 -0.762", "H -3.041 0.134 0.191", "H -3.820 0.812 -0.993", "H -3.194 -0.344 2.460", "H -1.816 -0.507 1.759", "H -1.454 1.704 -0.401", "H 0.003 1.834 -0.928"], "saddle 1": ["O 1.237 -0.663 -2.439", "Si 0.257 0.609 -1.927", "O 1.241 1.397 -0.822", "Si -1.617 -0.466 -1.029", "H 0.024 1.448 -3.124", "F -0.719 1.672 2.912", "F -1.116 2.445 -0.960", "N 1.373 0.212 1.796", "O -2.088 2.685 1.271", "O 1.529 -3.021 -1.067", "O 0.677 -2.497 1.471", "H 2.059 -0.446 -2.906", "H 0.749 2.186 -0.522", "H -2.870 0.065 -1.626", "H -1.670 -0.274 0.443", "H -1.593 -1.934 -1.284", "H 1.112 -0.800 1.711", "H -2.956 2.251 1.261", "H 0.617 0.733 2.283", "H 1.484 0.617 0.845", "H 2.250 0.302 2.318", "H -1.349 2.120 2.158", "H -1.688 2.569 0.313", "H 0.993 -3.684 -1.526", "H 1.415 -2.192 -1.591", "H 0.936 -2.720 0.541", "H -0.285 -2.613 1.500"], "intermediate 1": ["O 0.709 1.487 0.488", "Si 0.524 0.847 -1.083", "O -1.185 1.294 -1.162", "Si 1.273 2.171 -2.881", "H 0.140 -0.580 -1.230", "F -1.566 -2.895 0.259", "F 2.270 0.244 -0.974", "N -2.707 -0.293 0.479", "O 0.137 -2.229 1.787", "O 2.540 -1.886 0.609", "O -0.703 0.265 2.464", "H -0.128 -1.329 2.114", "H -1.382 2.240 -1.085", "H 0.289 3.202 -3.327", "H 1.565 1.326 -4.077", "H 2.538 2.894 -2.560", "H 2.802 -2.646 0.068", "H -0.792 -2.616 0.919", "H -3.720 -0.148 0.463", "H -2.320 -0.068 1.411", "H -2.223 0.338 -0.218", "H 2.485 -1.125 -0.018", "H 1.018 -2.110 1.335", "H 1.628 1.449 0.797", "H -2.481 -1.281 0.270", "H -0.525 0.644 3.338", "H -0.185 0.806 1.813"], "saddle 2": ["O 0.698 1.791 0.356", "Si 0.331 1.185 -1.175", "O 0.288 -0.472 -1.315", "Si -0.685 2.546 -2.782", "H -1.351 1.212 -0.596", "F 1.919 1.296 -1.752", "F -1.476 -2.079 -0.135", "N 0.528 -2.287 1.638", "O -0.105 0.379 2.567", "O 2.509 -1.811 -0.379", "O -2.269 -0.043 1.007", "H 1.626 2.061 0.452", "H -0.448 -1.014 -0.931", "H 0.188 3.057 -3.878", "H -1.286 3.725 -2.096", "H -1.802 1.786 -3.408", "H -2.033 -0.958 0.587", "H -0.299 -2.360 0.992", "H 0.574 -3.088 2.274", "H 0.432 -1.404 2.173", "H 1.384 -2.240 1.048", "H -1.616 0.078 1.748", "H 0.253 0.968 1.858", "H 1.779 -1.336 -0.844", "H 2.733 -2.559 -0.954", "H -1.795 0.676 0.155", "H -0.076 0.890 3.389"], "the products' complex": ["O -1.339 -0.672 1.502", "Si 0.216 -0.477 1.917", "O 1.264 -1.075 0.813", "Si 0.866 1.714 2.420", "H -2.432 2.199 1.438", "F 0.361 -1.358 3.281", "F -2.083 -0.116 -0.815", "N 1.712 0.438 -1.593", "O 0.682 -3.192 -0.612", "O -0.634 1.910 -1.507", "O -0.873 -1.829 -2.335", "H -1.653 -0.437 0.560", "H 1.047 -1.934 0.326", "H 0.730 2.567 1.212", "H 2.284 1.741 2.866", "H 0.013 2.271 3.501", "H -1.242 1.171 -1.218", "H 2.564 1.007 -1.625", "H 0.858 1.057 -1.608", "H 1.697 -0.192 -2.402", "H 1.691 -0.123 -0.718", "H 0.065 -2.767 -1.269", "H 0.143 -3.844 -0.138", "H -2.417 2.952 1.330", "H -0.593 2.515 -0.750", "H -1.544 -2.347 -2.803", "H -1.382 -1.178 -1.773"]}, "run_times": ["search by a learned potential (OrbMol-v2) plus a model of solvation (27 atoms): 819 s on 32 vCPUs (AMD EPYC).", "convergence of saddles, with the descents to their ends, by B3LYP-D4 in C-PCM water, in PySCF, 2 runs (27 atoms): 624 to 652 s each on 8 vCPUs (AMD EPYC, Intel Xeon).", "relaxation of the lowest candidates by B3LYP-D4 in C-PCM water, in PySCF, 3 runs (27 atoms): 385 to 661 s each on 8 vCPUs (AMD EPYC, Intel Xeon).", "vibrations by B3LYP-D4 in C-PCM water, in PySCF, 6 runs (17 to 27 atoms): 161 to 1,082 s each on 16 vCPUs (AMD EPYC, Intel Xeon).", "search by a learned potential (OrbMol-v2) plus a model of solvation, 4 runs (2 to 10 atoms): 11 to 263 s each on 4 vCPUs (AMD EPYC).", "relaxation of the lowest candidates by B3LYP-D4 in C-PCM water, in PySCF, 5 runs (2 to 17 atoms): 12 to 150 s each on 4 vCPUs (AMD EPYC).", "vibrations by B3LYP-D4 in C-PCM water, in PySCF, 4 runs (2 to 10 atoms): 4 to 159 s each on 4 vCPUs (AMD EPYC).", "search by a learned potential (OrbMol-v2) plus a model of solvation (17 atoms): 483 s on 16 vCPUs (AMD EPYC).", "def2-TZVPD single points in PySCF, in four functionals in SMD water, and in ωB97M-V also in C-PCM and a vacuum, 10 runs (2 to 27 atoms): 5 to 957 s each on 4 vCPUs (AMD EPYC, Intel Xeon)."]}